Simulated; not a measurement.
{"formula": "VRhGa", "space_group": "P-62m", "property": "relaxed structure and formation energy", "method": {"name": "r²SCAN", "program": "dft", "known_error": "On magnetic metals in our tests, it missed measured formation enthalpies by 0.08 eV per atom and volumes by 2% on average. Its competing phases and elements may have used any of our builds. Put on one zero, their energies agreed within 0.13 meV per atom in nine of ten, but about one magnetic run in fifty ended in another state."}, "notes": ["A learned potential took the relaxation's first steps, and DFT finished it. No distortion of lower symmetry was looked for, except any that an order of spins or orbitals brings, so the crystal may be unstable against one.", "The hull is built from a list of measured and predicted phases of these elements, in the same method. Most of those were relaxed by a learned potential and then loosely by DFT, which in a few left the potential's cell as it was.", "In our tests the cohesive energies of 22 transition metals missed by 0.4 eV per atom on average, and a compound carries its elements' errors in proportion.", "The states at the Fermi level are averaged over about 0.1 eV.", "A label such as Rh1 counts that element's sites, in the structure's order.", "The formation energy is relative to bcc V, fcc Rh and α-Ga.", "Our list of phases has no other structure of this formula, so none was compared."], "caution": "Some of these results are doubtful; see the notes after them.", "values": {"formation_energy_eV_per_atom": -0.515, "energy_above_hull_meV_per_atom": 42, "cohesive_energy_eV_per_atom": 4.83, "band_gap_eV": 0.0, "states_at_fermi_level_per_eV_per_atom": 0.21, "unenhanced_sommerfeld_coefficient_mJ_per_K2_per_mol_of_atoms": 0.49, "density_g_per_cm3": 8.91, "volume_Å3_per_atom": 13.89, "magnetic_order": "antiferromagnetic", "kind_of_order_is_decided_in_this_method": true, "net_moment_μB_per_formula_unit": 0.0, "dimensions_of_bonding": 3, "is_polar": false, "nearest_neighbours_Å": {"Rh–Ga": 2.53, "V–Rh": 2.61}, "neighbours": {"V": "5 Rh (1 at 2.61 and 4 at 2.69 Å), 2 V at 2.77 Å and 6 Ga (4 at 2.79 and 2 at 2.80 Å)", "Rh1": "6 Ga at 2.58 Å, 3 V at 2.61 Å and 2 Rh at 2.77 Å", "Rh2": "3 Ga at 2.53 Å, 6 V at 2.69 Å and 2 Rh at 2.77 Å", "Ga": "4 Rh (2 at 2.53 and 2 at 2.58 Å), 2 Ga at 2.77 Å and 6 V (4 at 2.79 and 2 at 2.80 Å) [anticuboctahedron]"}, "lowest_mixture_of_other_formulas": [{"formula": "V5RhGa2", "space_group": "P-4m2", "share_of_atoms": 0.444, "formation_energy_eV_per_atom": -0.398, "structure_is_by_analogy": true}, {"formula": "RhGa", "space_group": "Pm-3m", "share_of_atoms": 0.333, "formation_energy_eV_per_atom": -0.727, "structure_is_from": "the Materials Project"}, {"formula": "Rh2VGa", "space_group": "I4/mmm", "share_of_atoms": 0.222, "formation_energy_eV_per_atom": -0.622, "structure_is_from": "OQMD"}], "energy_above_that_mixture_meV_per_atom": 42}, "structure": {"cell": {"a": 7.213, "c": 2.775}, "sites": [["V", "3f", 0.3615, 0, 0], ["Rh", "1a", 0, 0, 0], ["Rh", "2d", "1/3", "2/3", 0.5], ["Ga", "3g", 0.6983, 0, 0.5]], "relaxed_in": "r²SCAN", "before_relaxation": {"source": "a calculated one from the Open Quantum Materials Database", "space_group": "P-62m", "cell": {"a": 7.239, "c": 2.775}, "sites": [["V", "3f", 0.3639, 0, 0], ["Rh", "1a", 0, 0, 0], ["Rh", "2d", "1/3", "2/3", 0.5], ["Ga", "3g", 0.6996, 0, 0.5]]}}, "notes_on_the_results": {"notes": ["Only some starts reach its moments, and DFT often gives such a metal moments that the real one lacks, so this one's may not be real.", "It has no gap, as the valence and conduction bands overlap, by at least 0.51 eV."]}, "run_times": {"relaxation_and_ground_state": ["The learned potential PET-OMat, first guess at the structure, which DFT may not use (9 atoms): 9 s on 4 vCPUs (Intel Xeon).", "r²SCAN single point, 12 runs: from 13 s (9 atoms, 325 k-points, light settings) to 61 s (9 atoms, 325 k-points, spin-polarised, light settings) on 4 vCPUs (Intel Xeon), summing to 5.6 min.", "r²SCAN single point, 4 runs (18 atoms, spin-polarised): from 20 s (441 k-points) to 1.9 min (234 k-points, light settings) on 16 vCPUs, summing to 3.5 min.", "r²SCAN relaxation, 2 runs (9 atoms, 5 steps): 27 s (325 k-points) and 30 s (350 k-points) on 4 vCPUs (Intel Xeon).", "r²SCAN relaxation (18 atoms, 189 k-points, spin-polarised, 6 steps): 44 s on 16 vCPUs (Intel Xeon).", "r²SCAN single point with band energies, 4 runs (18 atoms, 441 k-points, spin-polarised): from 60 s (bands at 22 k-points) to 4.3 min (bands at 259 k-points) on 16 vCPUs, summing to 8.1 min.", "Together these used 3.7 vCPU-hours."]}}